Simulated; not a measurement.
{"material": "amorphous In₅₀Sn₂₇Ga₁₄Al₉ oxide", "nominal_atomic_percent": {"Al": 3.42, "Ga": 5.31, "In": 18.98, "O": 62.05, "Sn": 10.25}, "how_its_cells_were_made": "The learned potential PET-MAD-S 1.6 cooled 6 melts of about 101 atoms (starting temperature 3600 to 4400 K) at 80 to 250 K/ps, with its pressure corrected to DFT's, to 45% of their starting temperature, and then to 300 K in a few ps. VASP, in r²SCAN+rVV10 without spin, then relaxed each glass's atoms and volume at 0 K. Springs kept the hot anions from pairing. So fast a quench leaves more disorder than a real glass has, and the composition may really crystallise or unmix.", "cell": "Number 1 of 6. One cell's values scatter about the glass's.", "atoms_in_the_cell": {"Al": 4, "Ga": 5, "In": 19, "O": 62, "Sn": 10}, "structure": {"method": "A learned potential's quench, last relaxed in r²SCAN+rVV10 by our DFT code.", "cubic_cell_side_angstrom": 10.918, "positions_angstrom": {"Al": [[7.95, 6.37, 1.19], [10.84, 7.59, 1.18], [6.43, 3.46, 0.34], [5.22, 1.65, 5.88]], "Ga": [[2.38, 5.19, 4.53], [10.12, 8.87, 9.12], [1.75, 9.28, 7.24], [7.41, 8.11, 3.89], [6.74, 8.95, 1.05]], "In": [[4.63, 9.5, 5.21], [10.92, 0.72, 7.6], [9.73, 7.62, 6.42], [0.93, 6.26, 9.19], [10.67, 0.02, 1.59], [0.63, 2.99, 10.09], [5.71, 10.59, 8.74], [8.4, 2.8, 8.26], [3.83, 4.57, 10.41], [8.85, 3.2, 1.64], [1.99, 1.04, 4.53], [4.85, 6.74, 2.81], [7.24, 0.6, 2.99], [3.69, 6.55, 7.12], [1.45, 4.74, 1.76], [3.93, 10.52, 2.21], [0.41, 4.06, 6.77], [6.74, 4.67, 4.92], [7.91, 10.46, 6.47]], "O": [[5.74, 0.04, 6.3], [4.94, 5.12, 6.0], [7.62, 4.71, 0.93], [8.31, 0.89, 4.77], [5.83, 2.66, 4.62], [2.71, 9.74, 3.8], [9.69, 9.95, 7.56], [1.48, 6.94, 1.74], [3.04, 4.19, 3.12], [0.99, 1.07, 0.36], [7.72, 2.56, 10.38], [6.68, 2.39, 2.02], [6.78, 9.15, 7.69], [5.64, 7.9, 4.48], [6.87, 7.21, 2.25], [0.21, 9.05, 2.13], [8.9, 1.07, 1.45], [10.0, 5.51, 6.03], [3.75, 0.27, 8.59], [8.0, 6.3, 4.42], [0.55, 7.88, 7.68], [5.38, 10.81, 3.66], [10.77, 4.55, 8.73], [7.72, 9.54, 2.54], [7.58, 7.59, 10.83], [2.88, 7.08, 9.18], [3.04, 6.9, 4.03], [4.88, 8.73, 1.56], [2.88, 2.28, 9.96], [10.87, 7.64, 10.38], [0.85, 2.8, 5.1], [4.72, 3.33, 0.88], [6.68, 10.56, 10.87], [0.11, 0.86, 3.49], [1.32, 2.37, 7.9], [4.15, 6.27, 0.78], [9.05, 3.72, 3.74], [2.89, 9.77, 0.41], [5.65, 6.44, 8.12], [8.41, 8.81, 5.29], [2.08, 5.39, 6.3], [3.35, 8.58, 6.64], [3.45, 1.7, 5.93], [9.6, 9.98, 10.56], [1.79, 4.81, 10.64], [3.6, 4.34, 8.29], [7.56, 0.77, 8.38], [5.88, 4.33, 9.78], [9.59, 6.52, 1.91], [9.72, 2.29, 6.67], [5.34, 2.41, 7.53], [3.34, 1.51, 2.83], [1.23, 10.67, 6.13], [1.18, 10.18, 8.85], [0.72, 5.06, 3.65], [5.27, 8.66, 9.7], [5.66, 4.87, 3.16], [9.94, 1.71, 9.33], [7.47, 4.15, 7.01], [10.75, 3.6, 1.05], [10.88, 7.57, 4.53], [8.91, 7.47, 8.4]], "Sn": [[1.53, 8.13, 3.46], [3.79, 7.98, 10.77], [3.31, 2.29, 7.93], [6.97, 7.65, 8.91], [4.76, 3.07, 2.87], [8.39, 0.62, 10.34], [5.65, 4.44, 7.8], [9.86, 5.76, 4.03], [9.92, 2.1, 4.64], [2.35, 0.3, 10.09]]}}, "density": {"method": "The volume that VASP's r²SCAN+rVV10 gave after the learned potential's quench.", "known_error": "It was 4% from the measured density (root mean square) in 45 oxide glasses and dense films.", "g_per_cm3": 6.15}, "thermal_conductivity": {"method": "Calculated by the harmonic theory of Allen and Feldman, in r²SCAN+rVV10 without spin, by our plane-wave PAW DFT code. That relaxed the cell's atoms again at its volume, to 0.003 eV/Å, and found its force constants by perturbation theory, at 500 eV and Γ. They were interpolated to 4×4×4 wavevectors, with the long-ranged forces of the Born charges. A mode's diffusivity sums its couplings to the others by the heat flux, and we gave that sum's delta function a Gaussian's standard deviation of 1.1 meV, which is four spacings of the lower half of the modes. The modes have Bose–Einstein statistics, and the structure is frozen at every temperature. Anharmonicity, the long free paths of sound waves, any electrons' heat and a film's interfaces are left out.", "known_error": "It usually reads low, and it failed its check on films. For about 55 bulk oxide glasses at room temperature, it gave a median 0.8 of the measured value, and 0.65 to 1.1 for eight in ten. About a quarter of those were measured as diffusivities, which we multiplied by our own heat capacities. For 19 oxide and nitride films the median was 0.8 too, but that range was 0.5 to 1.6, and it predicted the changes between one laboratory's films no better than assuming none. In–Zn and In–Ga–Zn oxides read 0.45 to 0.75, and no oxide of Hf or Zr could be checked. Other temperatures are nearly unchecked, and the cold values can be much lower still, as Si₃N₄'s was at 100 K.", "at_300_k_w_per_m_k": 0.73, "along_x_y_and_z_at_300_k_w_per_m_k": [0.723, 0.739, 0.729], "by_temperature_w_per_m_k": {"100 K": 0.405, "150 K": 0.535, "200 K": 0.625, "250 K": 0.687, "300 K": 0.73, "400 K": 0.783, "500 K": 0.812, "600 K": 0.829}}, "dielectric_response": {"method": "Perturbation theory in r²SCAN+rVV10 by our DFT code, on a shifted 2×2×2 mesh, with the ions' part from the harmonic modes at Γ. One soft mode can dominate that part in a cell.", "known_error": "These weren't themselves checked against measurements. In 356 oxide cells both constants were a median 2% above those of a method in VASP, whose static constant erred by about 25% against measured oxides. That one was 1.6 to 1.8 times too high for five of nine films with much La or Zr, and only 0.4 to 0.6 of the four highest measured constants, those of Nb₂O₅, SrTa₂O₆, LaLuO₃ and a bismuth borate.", "electronic_dielectric_constant": 4.13, "static_dielectric_constant": 12.6, "mean_born_charges_e": {"Al": 2.81, "Ga": 3.01, "In": 3.31, "O": -2.06, "Sn": 3.86}}, "notes_on_the_results": {"remarks": ["2 of the 6 melts showed Bragg peaks at first, and ended amorphous only when cooled again, faster."]}, "run_times": ["r²SCAN+rVV10 relaxation, perturbation theory with a field and Allen–Feldman sums in our DFT code (100 atoms): 642 s on 16 vCPUs (AMD EPYC)."]}